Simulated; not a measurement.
{"formula": "Ti4CoPd3", "space_group": "P4/mmm", "property": "magnetic ground state among collinear orders", "method": {"name": "r²SCAN", "program": "dft", "known_error": "On metals of V to Ni other than oxides and halides in our tests, it told rightly whether a magnet has a net moment or is an antiferromagnet in 82 of 96, made strong magnets' net moments 14% too large on average, and gave moments to 13 of 22 that have no magnetic order. Its competing phases and elements may have used any of our builds. Put on one zero, their energies agreed within 0.13 meV per atom in nine of ten, but about one magnetic run in fifty ended in another state."}, "notes": ["The moments are spins alone, and a site's is that within a sphere whose radius is about 0.4 of its atom's shortest bond.", "A label such as Ti1 counts that element's sites, in the structure's order.", "The polarisation is averaged over about 0.1 eV.", "Moments that are too large can reverse the polarisation's sign, as they do in iron.", "r²SCAN puts the magnetic metals Cr, Fe and Co too low in energy beside many of their compounds, so one that has been made can seem unstable, most of all where that element is among its competing phases.", "In our tests r²SCAN made most magnetic metals' net moments too large, a few by over half. A weak moment can be several times too large, and even a large one may not be real."], "caution": "Some of these results are doubtful; see the notes after them.", "values": {"magnetic_order": "ferrimagnetic", "kind_of_order_is_decided_in_this_method": false, "net_moment_μB_per_formula_unit": 0.81, "magnetisation_T": 0.079, "site_moments_μB": {"Ti1": [0.1, -0.35], "Ti2": [0.66, -0.66], "Co": 1.31, "Pd2": [-0.01, -0.04]}, "spin_polarisation_at_fermi_level_percent": 22, "list_of_orders": [{"order": "spins opposed in none of the Ti2–Ti2 pairs at 2.87 Å, all at 3.79 Å and none of the Co–Ti2 pairs at 5.73 Å", "energy_meV_per_magnetic_atom": -3.1}, {"order": "the ground state's order (spins opposed in none of the Ti2–Ti2 pairs at 2.87 Å, all at 3.79 Å and half of the Co–Ti2 pairs at 5.73 Å)", "energy_meV_per_magnetic_atom": -2.9}, {"order": "parallel spins", "energy_meV_per_magnetic_atom": 0}]}, "structure": {"cell": {"a": 2.874, "c": 14.455}, "sites": [["Ti", "2g", 0, 0, 0.1074], ["Ti", "2g", 0, 0, 0.3693], ["Co", "1c", 0.5, 0.5, 0], ["Pd", "1d", 0.5, 0.5, 0.5], ["Pd", "2h", 0.5, 0.5, 0.236]], "relaxed_in": "r²SCAN", "starting_structure": "a calculated one from the Alexandria database"}, "ground_state": {"method": "r²SCAN", "program": "dft", "energy_above_hull_meV_per_atom": 31}, "notes_on_the_results": {"notes": ["By their coarse meshes of k-points, the list's energies can be several meV off.", "The magnetic order is undecided, since the lowest states are too close to rank with confidence. One of them has opposed spins and no net moment, and the values are for another. Spins are parallel out to 2.87 Å, and opposed in all of the Ti2–Ti2 pairs at 3.78 Å and in none of the Co–Co pairs at 4.06 Å. That leaves out the Ti atoms with smaller moments.", "This is the lowest state found from 12 collinear starts. The list's distances and energies, per magnetic atom, are from rougher runs with fewer k-points, on the structure relaxed from parallel spins. With the two compared states relaxed and with the full k-points, this state lies 3.1 meV per magnetic atom below parallel spins. The order that is lowest in the list ends 0.4 meV per magnetic atom above this one. The list leaves out further states, from +5.0 up. The atoms that count as magnetic here are half of the Ti and all of the Co.", "In its magnetic order, a distortion shifts atoms by up to 0.01 Å, which is averaged out in the structure that is given."]}}